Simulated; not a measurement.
{"formula": "Na2Sr3PaSe6", "space_group": "C2/m", "property": "band gap", "method": {"name": "HSE06, without phonons or spin–orbit coupling", "program": "dft", "known_error": "We have no test on such magnets, and in our tests on four magnetic dioxides of actinides HSE06 missed the measured gap by 0.3 eV on average."}, "notes": ["Spin–orbit coupling, which is left out, splits a partly filled f shell, and may change this gap markedly.", "Coordinates of k are in the reciprocal axes of the conventional cell.", "The remaining notes are on the crystal's structure and ground state.", "Few compounds of Pa have been made, so a missing competing phase is likelier than usual.", "A partly filled 5f shell has several states in r²SCAN, and a calculation can end in one that is up to 0.1 eV per atom above the lowest, with another gap and another ranking of the magnetic orders.", "r²SCAN puts the filled 5f levels of protactinium too high and the empty ones too low, so the real gap may be much wider than r²SCAN's.", "r²SCAN+rVV10 can choose the wrong magnetic order, or give one to a crystal that really has none."], "caution": "The crystal's structure or ground state is in some doubt; see the notes after the results.", "values": {"band_gap_eV": 2.32, "gap_type": "direct", "valence_top_at": "zone-boundary point k = (0, 1, 0)", "conduction_bottom_at": "zone-boundary point k = (0, 1, 0)", "least_direct_gap_eV": 2.32, "band_gap_with_spin_orbit_eV": null}, "structure": {"cell": {"a": 7.485, "b": 12.947, "c": 7.403, "beta": 109.6}, "sites": [["Na", "4g", 0, 0.1652, 0], ["Sr", "2c", 0, 0, 0.5], ["Sr", "4h", 0, 0.3289, 0.5], ["Pa", "2b", 0, 0.5, 0], ["Se", "4i", 0.2631, 0, 0.2371], ["Se", "8j", 0.2381, 0.3408, 0.237]], "relaxed_in": "r²SCAN+rVV10", "starting_structure": "a calculated one from the Alexandria database"}, "ground_state": {"method": "r²SCAN+rVV10", "program": "dft", "energy_above_hull_meV_per_atom": 19, "band_gap_eV": 0.97, "band_gap_with_spin_orbit_eV": 0.81, "magnetic_order": "ferromagnetic", "kind_of_order_is_decided_in_this_method": false}, "notes_on_the_results": {"notes": ["Both edges belong to the majority spin.", "The valence bands are as high at Γ, to within 0.01 eV.", "HSE06 with spin–orbit coupling isn't set up here for magnets. The change that the coupling makes in r²SCAN+rVV10 would leave a gap of 2.16 eV, but what it does to this partly filled shell there needn't hold in HSE06.", "The remaining notes are on the crystal's structure and ground state.", "The ground state's moments on protactinium are the spins alone, without the orbital moments that spin–orbit coupling brings. The real moments on protactinium, and their order, may be quite different, or they may vanish.", "The magnetic order is undecided, since the lowest states are too close to rank with confidence. The spins lie 7.4 Å or more apart and hardly couple, so they would be paramagnetic at all but the lowest temperatures.", "The gap depends on the order: in r²SCAN+rVV10 and on the same k-points, another state, with opposed spins and no net moment, has a gap that is 0.07 eV wider."]}, "run_times": {"this_property": ["HSE06 single point with band energies, 2 runs (12 atoms, 3×3×3 k-mesh, bands at 7 k-points, spin-polarised): 4.2 to 4.5 min each on 16 vCPUs (Intel Xeon).", "PBEsol+U single point, 2 runs (12 atoms, 8 k-points, spin-polarised): 14 to 91 s each on 4 vCPUs (Intel Xeon).", "PBEsol+U search for the lowest filling of the orbitals (12 atoms, 8 k-points, spin-polarised, light settings): 1.8 min on 4 vCPUs (Intel Xeon).", "Together these used 2.6 vCPU-hours."]}}